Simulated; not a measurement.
{"formula": "CrMnGaN", "space_group": "P-3m1", "property": "band gap", "method": {"name": "HSE06, without phonons or spin–orbit coupling", "program": "dft", "known_error": "In our tests HSE06 left no gap in two magnets that are measured to have one of about 1 eV or more."}, "notes": ["The calculation keeps the crystal's symmetry, so it could miss a gap that needs orbitals or charges to order, or atoms to pair.", "The remaining notes are on the crystal's structure and ground state.", "r²SCAN can give a metal moments that are too large, or that the real one lacks, and can choose the wrong order."], "caution": "The crystal's structure or ground state is in some doubt; see the notes after the results.", "structure": {"cell": {"a": 2.898, "c": 12.883}, "sites": [["Cr", "2d", "1/3", "2/3", 0.0897], ["Mn", "2d", "1/3", "2/3", 0.4109], ["Ga", "2d", "1/3", "2/3", 0.7494], ["N", "1a", 0, 0, 0], ["N", "1b", 0, 0, 0.5]], "relaxed_in": "r²SCAN", "starting_structure": "a calculated one from the Open Quantum Materials Database"}, "values": {"band_gap_eV": 0.0}, "ground_state": {"method": "r²SCAN", "program": "dft", "energy_above_hull_meV_per_atom": 121, "band_gap_eV": 0.0, "magnetic_order": "antiferromagnetic"}, "notes_on_the_results": {"notes": ["The remaining notes are on the crystal's structure and ground state.", "In its magnetic order, a distortion strains the crystal by up to 2.6% and shifts atoms by up to 0.04 Å, which is averaged out in the structure that is given."]}, "run_times": {"this_property": ["HSE06 single point with band energies (16 atoms, 100 k-points, bands at 14 k-points, spin-polarised): 1.7 min on 16 vCPUs (AMD EPYC).", "PBEsol+U single point, 6 runs (16 atoms, 15 k-points, spin-polarised): 8 to 11 s each on 4 vCPUs (AMD EPYC), summing to 56 s.", "PBEsol+U search for the lowest filling of the orbitals (16 atoms, 15 k-points, spin-polarised, light settings): 94 s on 4 vCPUs (AMD EPYC).", "HSE06 single point (16 atoms, 100 k-points, spin-polarised): 71 s on 16 vCPUs (AMD EPYC).", "Together these used 56 vCPU-minutes."]}}